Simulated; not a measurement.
{"formula": "MgBi2", "space_group": "Cmcm", "property": "plasma frequency and Fermi velocity", "method": {"name": "r²SCAN+rVV10", "program": "The DFT code and BoltzTraP2 26.3.1", "known_error": "In our tests on 28 metals, its plasma frequencies missed the measured ones by 13% in the median and were mostly too high, most of all in the magnets Fe and FeSn, at 1.7 and 2.6 times the measured."}, "notes": ["BoltzTraP2 interpolated the bands from 1480 irreducible k-points. The sums over the Fermi surface are at 300 K, without spin–orbit coupling. The plasma frequency is Drude's, unscreened. All electrons are taken to have one mean free path λ, which isn't calculated. Correlations that make electrons heavier are left out."], "caution": "The crystal's structure or ground state is in some doubt; see the notes after the results.", "values": {"plasma_frequency_eV": 5.82, "rms_fermi_velocity_1e5_m_per_s": 8.48, "resistivity_times_mean_free_path_1e-16_ohm_m2": 13.9, "lowest_plasma_frequency_eV": 3.59, "highest_plasma_frequency_eV": 7.26, "resistivity_times_mean_free_path_along_best_axis_1e-16_ohm_m2": 9.45, "resistivity_times_mean_free_path_along_worst_axis_1e-16_ohm_m2": 29.5}, "structure": {"cell": {"a": 3.357, "b": 18.075, "c": 5.593}, "sites": [["Mg", "4c", 0, 0.2073, 0.25], ["Bi", "4c", 0, 0.5463, 0.25], ["Bi", "4c", 0, 0.8496, 0.25]], "relaxed_in": "r²SCAN+rVV10", "starting_structure": "a calculated one from the Materials Project"}, "ground_state": {"method": "r²SCAN+rVV10", "program": "dft", "energy_above_hull_meV_per_atom": 153, "magnetic_order": "none"}, "notes_on_the_results": {"notes": ["The plasma frequency is 7.26 eV along a, 6.00 along c and 3.59 along b, with a root mean square of 5.82. On their own k-mesh, these sums have 0.51 states per eV and atom at the Fermi level.", "The resistivity times λ is 9.45 × 10⁻¹⁶ Ω m² along a, 13.2 along c and 29.5 along b, with a harmonic mean of 13.9.", "The remaining notes are on the crystal's structure and ground state.", "The crystal's strongest bonds, judged by their lengths, formed layers before its relaxation, and now form a three-dimensional network.", "Another structure of this formula, one from the Materials Project in space group C2/m, lies 42 meV per atom below the crystal."]}, "run_times": {"this_property": ["r²SCAN+rVV10 single point with band energies, 7 runs (6 atoms, 288 k-points): from 3 s (bands at 96 k-points) to 20 s (bands at 1,480 k-points) on 16 vCPUs, summing to 96 s.", "BoltzTraP2, band interpolation and Boltzmann transport, 4 runs (6 atoms, 7 bands): from 11 s (96 irreducible k-points) to 28 s (1,480 irreducible k-points) on 4 vCPUs (AMD EPYC), summing to 62 s.", "Together these used 30 vCPU-minutes."]}}